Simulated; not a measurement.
{"formula": "SrBiO3", "space_group": "R-3c", "property": "Seebeck coefficient against doping and temperature", "of": {"carriers": "electrons"}, "method": {"name": "Boltzmann equation at a constant relaxation time, on HSE06's bands with spin–orbit coupling, as our own script fitted them to its levels and r²SCAN's", "program": "The DFT code and BoltzTraP2 26.3.1", "known_error": "In our tests on five undoped semimetals at 300 K, it had the wrong sign in two, and missed the measured coefficients by 8 to 79 μV/K, while it gave another, Fe₂VAl, a false gap of about 1 eV. In later tests with the DFT code on ScAs and WSi₂, whose bands overlap by over 1 eV, it had the right signs, and missed their small coefficients by up to 7 μV/K. Our only test on a doped crystal whose bands overlap by over 0.1 eV in r²SCAN was Cu₃SbSe₄, which is really a semiconductor, and there it missed measured coefficients by up to 370 μV/K."}, "notes": ["Each mass is that of one parabolic band with as many electrons and the same conductivity or Seebeck coefficient. Those are of the electrons alone, and count the undoped crystal's own among them.", "The values without an axis are for grains of all orientations side by side.", "While one sign of carrier conducts, the coefficient depends on how the relaxation time changes with energy, and not on its length. The second set of values has scattering in proportion to the density of states, which in doped crystals missed measurements by more, nearly always falling short, and sometimes had the wrong sign. Among undoped semimetals it had the measured sign in CoSi, NbP, NbAs, TaAs and ScAs, but on r²SCAN's bands not in Fe₂VAl.", "Doping only moves the Fermi level in the static crystal's bands, which is crude at 10²¹ per cm³. Phonon drag and polarons are left out, and whether the crystal can be so doped or so heated isn't calculated."], "caution": "Some of these results are doubtful; see the notes after them.", "structure": {"cell": {"a": 6.078, "c": 14.659}, "sites": [["Sr", "6a", 0, 0, 0.25], ["Bi", "6b", 0, 0, 0], ["O", "18e", 0.4115, 0, 0.25]], "relaxed_in": "r²SCAN", "starting_structure": "a calculated one from the Open Quantum Materials Database"}, "values": {"net_doping_per_cm3": [1e+18, 1e+19, 1e+20, 1e+21], "seebeck_coefficient_microvolt_per_K": {"300 K": [5, 5, 5, 5], "600 K": [7, 7, 7, 3], "900 K": [7, 7, 7, 2]}, "seebeck_coefficient_with_scattering_by_density_of_states_microvolt_per_K": {"300 K": [3, 3, 4, 2], "600 K": [3, 3, 3, -3], "900 K": [3, 3, 3, -6]}, "seebeck_coefficient_by_axis_microvolt_per_K": {"a": {"300 K": [4, 4, 4, 4], "600 K": [6, 6, 6, 2], "900 K": [6, 6, 6, 1]}, "c": {"300 K": [6, 7, 7, 6], "600 K": [10, 10, 10, 5], "900 K": [10, 10, 10, 4]}}, "conductivity_over_relaxation_time_1e18_per_ohm_m_s": {"300 K": [250, 250, 250, 230], "600 K": [250, 250, 250, 240], "900 K": [250, 250, 250, 240]}, "conductivity_over_relaxation_time_by_axis_1e18_per_ohm_m_s": {"a": {"300 K": [260, 260, 260, 240], "600 K": [260, 260, 250, 240], "900 K": [260, 260, 260, 250]}, "c": {"300 K": [240, 240, 240, 220], "600 K": [240, 240, 240, 220], "900 K": [240, 240, 240, 230]}}, "undoped_seebeck_coefficient_microvolt_per_K": {"300 K": 5, "600 K": 7, "900 K": 7}, "undoped_seebeck_coefficient_with_scattering_by_density_of_states_microvolt_per_K": {"300 K": 3, "600 K": 3, "900 K": 3}, "undoped_seebeck_coefficient_by_axis_microvolt_per_K": {"a": {"300 K": 4, "600 K": 6, "900 K": 6}, "c": {"300 K": 6, "600 K": 10, "900 K": 10}}, "undoped_conductivity_over_relaxation_time_1e18_per_ohm_m_s": {"300 K": 250, "600 K": 250, "900 K": 250}, "undoped_conductivity_over_relaxation_time_by_axis_1e18_per_ohm_m_s": {"a": {"300 K": 260, "600 K": 260, "900 K": 260}, "c": {"300 K": 240, "600 K": 240, "900 K": 240}}, "undoped_carriers_of_each_sign_per_cm3": {"300 K": 9e+20, "600 K": 9.4e+20, "900 K": 1e+21}, "fermi_level_above_the_conduction_band_bottom_eV": {"300 K": [0.63, 0.63, 0.64, 0.73], "600 K": [0.63, 0.63, 0.64, 0.74], "900 K": [0.63, 0.63, 0.64, 0.74]}, "conductivity_mass_in_electron_masses": {"300 K": [0.18, 0.18, 0.18, 0.21], "600 K": [0.18, 0.18, 0.19, 0.22], "900 K": [0.19, 0.19, 0.2, 0.23]}, "seebeck_mass_in_electron_masses": {"300 K": [0.53, 0.53, 0.54, 0.66], "600 K": [0.56, 0.56, 0.56, 0.64], "900 K": [0.56, 0.56, 0.57, 0.6]}, "overlap_of_these_bands_eV": 0.92}, "ground_state": {"method": "r²SCAN", "program": "dft", "energy_above_hull_meV_per_atom": 48, "magnetic_order": "none"}, "notes_on_the_results": {"notes": ["The bands are r²SCAN's, corrected by a fit to HSE06's own levels at 49 k-points. Near the edges the fit misses a point that is left out of it by about 8 meV, on average.", "The bands have an overlap of 0.92 eV, against an overlap of 0.81 eV in r²SCAN with spin–orbit coupling. A narrow gap or an overlap can change much with the method, and these results with it.", "Within 0.3 eV of their bottom, the conduction bands have minima at the zone-boundary point k = (0.5, 0, 0.5) (3 valleys) and at the zone-boundary point k = (0, 0, 1.5) (one valley, 0.25 eV higher). Here k is in the reciprocal axes of the conventional cell. Valleys with a barrier of under 15 meV between them count as one.", "BoltzTraP2 interpolated the bands from 677 k-points that symmetry leaves distinct, and misses further points in and around the overlap by about 12 meV.", "If the real crystal has a gap, even HSE06 may leave it too narrow or closed, since the structure was relaxed without one, which can move the bonds that set it.", "The undoped crystal's own electrons and holes change the coefficient by 10 μV/K or more up to 10²¹ per cm³ at 300 K, up to 10²¹ at 600 K and up to 10²¹ at 900 K, and the second set's often at heavier doping and lower temperature too. Those values, of which some even have their sign reversed, hang on the overlap, and on giving electrons and holes the same relaxation time.", "The undoped values hang on the overlap, and the coefficient above all on the assumption that electrons and holes have the same relaxation time.", "No doping that was calculated gives the coefficient the carriers' own sign, so they have no power factor.", "The remaining notes are on the crystal's structure and ground state.", "The crystal lies 48 meV per atom above another structure of this formula, a measured one (COD 1008815) in space group P2_1/c.", "By the formula's charges, its Bi has a partly filled s shell, so in the real crystal those ions may split into two valences and open a gap. In our tests BaBiO₃, SrBiO₃ and BiO₂ were metals with one Bi site, but had gaps in lower forms with two."]}, "run_times": {"this_property": ["r²SCAN+SOC single point with band energies, 9 runs (10 atoms, 7×7×7 k-mesh): from 8 s (bands at 11 k-points) to 54 s (bands at 129 k-points) on 16 vCPUs, summing to 4.3 min.", "Gaussian-process model of a hybrid's correction to the bands, 3 runs: 1 s each on 4 vCPUs (Intel Xeon), summing to 3 s.", "HSE06+SOC single point with band energies, 2 runs (10 atoms, 3×3×3 k-mesh, light settings): 1.7 min (bands at 24 k-points) and 2.7 min (bands at 19 k-points) on 16 vCPUs (Intel Xeon).", "BoltzTraP2, band interpolation and Boltzmann transport (10 atoms, 2 bands, 677 irreducible k-points): 14 s on 4 vCPUs (Intel Xeon).", "BoltzTraP2, band interpolation and search for valleys (10 atoms, 2 bands, 677 irreducible k-points): 13 s on 4 vCPUs (Intel Xeon).", "Together these used 2.3 vCPU-hours."]}}